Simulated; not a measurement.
{"formula": "CuAlGe2S6", "space_group": "C2/c", "property": "elastic stiffness", "method": {"name": "r²SCAN, from the stresses under strains of about 1% with the atoms relaxed, at 0 K", "program": "dft", "known_error": "In our tests of r²SCAN on semiconductors and insulators without moments, the bulk modulus was typically 6% from the measured one (167 crystals), and the shear modulus 4%, mostly too high (57)."}, "notes": ["The constants are the independent ones, in Voigt's notation, with x along a and y in the plane of a and b.", "The first three moduli are a polycrystal's, as Hill's means of Reuss's and Voigt's bounds, and they give the sound speeds and the Debye temperature. The hydrostatic bulk modulus is a single crystal's, in the limit of zero pressure. The minimum conductivity is Cahill's estimate of what vibrations alone would carry in the same solid fully disordered, at high temperature, and isn't the crystal's.", "An elastically stable crystal can still have unstable vibrations.", "The remaining notes are on the crystal's structure and ground state.", "r²SCAN puts Cu's and Ag's filled d levels too high, so such a compound's gap is typically 0.6 to 1.1 eV too narrow, and can close."], "caution": "Some of these results are doubtful; see the notes after them.", "values": {"bulk_modulus_GPa": 27.1, "shear_modulus_GPa": 17.5, "young_modulus_GPa": 43.3, "poisson_ratio": 0.23, "elastically_stable": true, "elastic_constants_GPa": {"C11": 60.6, "C12": 23.3, "C13": 13.5, "C22": 30.5, "C23": 21.4, "C33": 53.5, "C44": 21.9, "C55": 19.2, "C66": 32.6, "C15": 10.8, "C25": 6.5, "C35": 0.2, "C46": 5.2}, "density_g_per_cm3": 3.21, "hydrostatic_bulk_modulus_GPa": 25.3, "bulk_modulus_bounds_GPa": [25.3, 29.0], "shear_modulus_bounds_GPa": [14.6, 20.5], "universal_anisotropy_index": 2.2, "bulk_over_shear_modulus": 1.55, "young_moduli_along_x_y_z_GPa": [40.8, 15.8, 37.4], "linear_compressibilities_along_x_y_z_per_TPa": [7.72, 24.8, 6.87], "longitudinal_sound_speed_km_per_s": 3.97, "transverse_sound_speed_km_per_s": 2.34, "mean_sound_speed_km_per_s": 2.59, "debye_temperature_K": 275, "minimum_lattice_thermal_conductivity_W_per_m_K": 0.61}, "structure": {"cell": {"a": 12.446, "b": 12.949, "c": 6.071, "beta": 115.03}, "sites": [["Cu", "4e", 0, 0.2146, 0.25], ["Al", "4e", 0, 0.8058, 0.25], ["Ge", "8f", 0.2113, 0.4176, 0.8081], ["S", "8f", 0.095, 0.096, 0.0898], ["S", "8f", 0.1283, 0.2684, 0.625], ["S", "8f", 0.1469, 0.4361, 0.0975]], "relaxed_in": "r²SCAN", "starting_structure": "a calculated one from the Alexandria database"}, "ground_state": {"method": "r²SCAN", "program": "dft", "energy_above_hull_meV_per_atom": 95, "magnetic_order": "none"}, "notes_on_the_results": {"notes": ["The crystal is so anisotropic that its polycrystal's shear modulus, and what follows from that, is only a rough guide."]}, "run_times": {"this_property": ["r²SCAN relaxation in a fixed cell for the elastic constants, 9 runs (20 atoms, 45 k-points): from 13 s (2 steps) to 40 s (8 steps) on 16 vCPUs, summing to 3.4 min."]}}